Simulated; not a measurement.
{"formula": "Zr10CrSb5", "space_group": "I422", "property": "Mössbauer parameters", "of": {"nucleus": "121Sb"}, "method": {"name": "r²SCAN", "program": "dft", "known_error": "In our tests its isomer shifts missed 16 measured ones by 0.5 mm/s on average, and its quadrupole couplings missed 83 measured ones of various elements, three of them Sb's, by 10% in the median."}, "notes": ["The parameters are for atoms at rest. Velocities are for the γ ray of 37.13 keV. The coupling is eQVzz, for the ground level's tabulated quadrupole moment Q of −543 mb (Stone, IAEA, INDC(NDS)-0833, 2021). A site's number counts its element's sites in the structure's order.", "The hyperfine field rests on the calculated magnetic order, leaves out its orbital and dipolar parts, and isn't given as a value. At Sb in Pd₂MnSb it was 15% too large (Phys. Rev. C 13, OSTI 7362589).", "The isomer shift is against InSb, from the density at the nucleus by a straight line that is fitted to the measured shifts of 16 sites. In our tests that line put InSb itself at +0.47 mm/s, and not at zero. How well it ranks similar crystals hasn't been tested.", "Spin–orbit coupling is left out, which can move the gradients at and beside Sb. In our tests it moved some heavy elements' by next to nothing, and Bi's in Bi₂Se₃ by over half.", "The gradients are those of the magnetic state, whose order, uneven filling of the orbitals or slight distortion can give a site a gradient or an asymmetry that the structure's symmetry forbids.", "Where the asymmetry is near 1, the signs and Vzz's axis say little.", "The remaining notes are on the crystal's structure and ground state.", "r²SCAN puts the magnetic metals Cr, Fe and Co too low in energy beside many of their compounds, so one that has been made can seem unstable, most of all where that element is among its competing phases.", "r²SCAN can give a metal moments that are too large, or that the real one lacks, and can choose the wrong order."], "structure": {"cell": {"a": 11.192, "c": 5.59}, "sites": [["Zr", "4c", 0, 0.5, 0], ["Zr", "16k", 0.0775, 0.2173, 0.7586], ["Cr", "2a", 0, 0, 0], ["Sb", "2b", 0, 0, 0.5], ["Sb", "8j", 0.3373, 0.8373, 0.25]], "relaxed_in": "r²SCAN", "starting_structure": "a calculated one from the Materials Project"}, "values": {"sites": {"Sb1": {"isomer_shift_mm_per_s": 2.62, "quadrupole_coupling_mm_per_s": -0.93, "Vzz_1e21_V_per_m2": 2.12, "asymmetry": 0, "Vzz_axis": "along c (towards a neighbouring Cr)", "contact_hyperfine_field_T": null}, "Sb2": {"isomer_shift_mm_per_s": 2.21, "quadrupole_coupling_mm_per_s": -5.31, "Vzz_1e21_V_per_m2": 12.1, "asymmetry": 0.88, "Vzz_axis": "at 62° to its shortest bond (to Zr)", "contact_hyperfine_field_T": null}}, "mean_isomer_shift_mm_per_s": 2.29}, "ground_state": {"method": "r²SCAN", "program": "dft", "energy_above_hull_meV_per_atom": 17, "magnetic_order": "antiferromagnetic"}, "notes_on_the_results": {"notes": ["At Sb1 the calculation gives a contact hyperfine field of size 1.7 T.", "At Sb2 the calculation gives a contact hyperfine field of zero.", "By Löwdin's projections, Sb1's valence shell holds 1.43 s and 3.72 p electrons, of which the p orbital along the axis of Vzz holds 1.23 electrons, and the two across it 1.24 each on average; Sb2's valence shell holds 1.47 s and 3.75 p electrons, of which the p orbital along the axis of Vzz holds 1.22 electrons, and the two across it 1.27 each on average. These counts move charge from anions to cations, so they compare only between sites with like neighbours, and to about 0.03 electron. In our tests an imbalance of under 0.2 electron followed the gradient poorly. In a few test crystals an s electron was worth about −19 mm/s of shift, and a p electron +1."]}, "run_times": {"this_property": ["r²SCAN single point with electric field gradients, 2 runs (32 atoms, spin-polarised): 2.2 min (72 k-points) and 3.9 min (160 k-points) on 16 vCPUs (AMD EPYC).", "r²SCAN single point (32 atoms, 160 k-points, spin-polarised): 3.7 min on 16 vCPUs (AMD EPYC).", "Together these used 2.6 vCPU-hours."]}}